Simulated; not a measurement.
{"material": "amorphous Si₈₁Mg₁₉ oxynitride with 69% N", "nominal_atomic_percent": {"Mg": 8.1, "N": 39.58, "O": 17.78, "Si": 34.53}, "how_its_cells_were_made": "The learned potential PET-MAD-S 1.6 cooled 6 melts of about 100 atoms (starting temperature 3500 to 4100 K) at 77 to 91 K/ps, with its pressure corrected to DFT's, to 45% of their starting temperature, and then to 300 K in a few ps. VASP, in r²SCAN+rVV10 without spin, then relaxed each glass's atoms and volume at 0 K. Springs kept the hot anions from pairing. So fast a quench leaves more disorder than a real glass has, and the composition may really crystallise or unmix.", "cell": "Number 2 of 6. One cell's values scatter about the glass's.", "atoms_in_the_cell": {"Mg": 8, "N": 40, "O": 18, "Si": 35}, "structure": {"method": "A learned potential's quench, last relaxed in r²SCAN+rVV10 by our DFT code.", "cubic_cell_side_angstrom": 10.566, "positions_angstrom": {"Mg": [[8.67, 10.45, 10.44], [3.53, 7.03, 6.35], [10.54, 2.49, 7.7], [9.41, 2.43, 4.48], [9.66, 7.72, 1.22], [6.78, 4.39, 8.93], [8.54, 5.11, 3.97], [0.51, 6.0, 5.43]], "N": [[1.18, 4.48, 1.71], [4.67, 6.69, 0.5], [6.68, 2.65, 7.91], [1.48, 10.48, 5.71], [9.69, 0.22, 4.15], [6.67, 4.67, 0.81], [8.39, 3.28, 2.81], [5.82, 7.94, 8.72], [5.47, 6.49, 6.2], [1.51, 10.52, 0.17], [3.08, 8.69, 2.39], [10.34, 4.54, 7.08], [7.78, 2.35, 0.01], [7.65, 4.28, 5.8], [4.85, 4.84, 9.18], [6.67, 5.97, 3.72], [0.02, 4.13, 3.93], [1.04, 9.2, 8.82], [7.76, 6.0, 7.99], [5.23, 3.92, 5.46], [5.82, 2.36, 2.26], [1.91, 4.74, 9.36], [3.6, 8.77, 10.36], [7.33, 8.52, 6.9], [9.95, 1.16, 9.39], [6.97, 0.06, 9.23], [9.45, 9.72, 1.86], [3.84, 3.94, 0.97], [9.87, 9.12, 6.46], [7.93, 8.57, 4.14], [5.44, 8.42, 2.67], [1.51, 7.62, 6.33], [1.69, 1.37, 8.05], [3.39, 2.08, 5.87], [6.27, 1.54, 5.26], [1.07, 7.79, 0.94], [1.55, 6.48, 3.61], [10.42, 6.79, 8.52], [4.65, 0.2, 3.99], [9.08, 6.55, 5.6]], "O": [[3.42, 8.59, 4.93], [5.21, 1.99, 10.18], [7.59, 7.37, 1.72], [8.71, 6.3, 10.46], [2.78, 4.24, 4.27], [1.24, 0.9, 2.58], [8.44, 8.54, 9.33], [10.12, 2.63, 1.18], [9.79, 1.54, 6.24], [3.07, 4.78, 6.85], [3.37, 6.83, 8.39], [0.95, 8.95, 3.64], [3.59, 1.19, 1.58], [4.01, 10.52, 6.76], [1.86, 2.43, 0.2], [9.21, 5.49, 2.04], [9.9, 3.97, 9.53], [7.2, 0.32, 2.87]], "Si": [[4.58, 2.35, 1.07], [6.45, 7.11, 7.35], [1.54, 4.81, 3.34], [4.2, 9.2, 3.58], [8.79, 5.27, 6.69], [8.81, 6.97, 9.01], [4.98, 5.04, 0.31], [10.05, 3.9, 2.26], [1.8, 8.88, 5.21], [8.56, 8.19, 5.75], [4.65, 0.91, 5.57], [3.36, 5.12, 8.46], [0.31, 5.06, 8.65], [4.39, 7.53, 9.52], [6.51, 2.98, 6.26], [2.55, 0.85, 6.75], [0.17, 10.3, 2.87], [7.83, 5.84, 1.19], [6.01, 1.2, 3.53], [1.68, 7.72, 2.51], [7.04, 9.18, 8.5], [6.15, 5.32, 5.18], [10.31, 0.08, 5.79], [7.25, 3.06, 1.59], [2.16, 4.01, 0.43], [0.91, 0.38, 9.17], [8.43, 9.95, 3.27], [1.84, 8.89, 10.4], [4.28, 8.13, 1.33], [9.49, 2.51, 10.28], [6.6, 1.68, 9.32], [2.04, 1.14, 1.16], [0.46, 8.19, 7.57], [6.82, 7.56, 3.21], [3.57, 3.73, 5.59]]}}, "density": {"method": "The volume that VASP's r²SCAN+rVV10 gave after the learned potential's quench.", "known_error": "It was 4% from the measured density (root mean square) in 45 oxide glasses and dense films.", "g_per_cm3": 2.85}, "thermal_conductivity": {"method": "Calculated by the harmonic theory of Allen and Feldman, in r²SCAN+rVV10 without spin, by our plane-wave PAW DFT code. That relaxed the cell's atoms again at its volume, to 0.003 eV/Å, and found its force constants by perturbation theory, at 500 eV and Γ. They were interpolated to 4×4×4 wavevectors, with the long-ranged forces of the Born charges. A mode's diffusivity sums its couplings to the others by the heat flux, and we gave that sum's delta function a Gaussian's standard deviation of 1.7 meV, which is four spacings of the lower half of the modes. The modes have Bose–Einstein statistics, and the structure is frozen at every temperature. Anharmonicity, the long free paths of sound waves, any electrons' heat and a film's interfaces are left out.", "known_error": "It usually reads low, and it failed its check on films. For about 55 bulk oxide glasses at room temperature, it gave a median 0.8 of the measured value, and 0.65 to 1.1 for eight in ten. About a quarter of those were measured as diffusivities, which we multiplied by our own heat capacities. For 19 oxide and nitride films the median was 0.8 too, but that range was 0.5 to 1.6, and it predicted the changes between one laboratory's films no better than assuming none. In–Zn and In–Ga–Zn oxides read 0.45 to 0.75, and no oxide of Hf or Zr could be checked. Other temperatures are nearly unchecked, and the cold values can be much lower still, as Si₃N₄'s was at 100 K.", "cautions": ["Some of these results are doubtful; see the notes after them."], "at_300_k_w_per_m_k": 1.25, "along_x_y_and_z_at_300_k_w_per_m_k": [1.27, 1.24, 1.23], "by_temperature_w_per_m_k": {"100 K": 0.475, "150 K": 0.755, "200 K": 0.968, "250 K": 1.13, "300 K": 1.25, "400 K": 1.41, "500 K": 1.51, "600 K": 1.57}, "notes_on_the_results": {"cautions": ["In this cell, halving or doubling the Gaussian changes the value at 100 K by 12%."]}}, "dielectric_response": {"method": "Perturbation theory in r²SCAN+rVV10 by our DFT code, on a shifted 2×2×2 mesh, with the ions' part from the harmonic modes at Γ. One soft mode can dominate that part in a cell.", "known_error": "These weren't themselves checked against measurements. In 356 oxide cells both constants were a median 2% above those of a method in VASP, whose static constant erred by about 25% against measured oxides. That one was 1.6 to 1.8 times too high for five of nine films with much La or Zr, and only 0.4 to 0.6 of the four highest measured constants, those of Nb₂O₅, SrTa₂O₆, LaLuO₃ and a bismuth borate.", "electronic_dielectric_constant": 3.48, "static_dielectric_constant": 8.0, "mean_born_charges_e": {"Mg": 2.07, "N": -2.31, "O": -1.98, "Si": 3.18}}, "run_times": ["r²SCAN+rVV10 relaxation, perturbation theory with a field and Allen–Feldman sums in our DFT code (101 atoms): 355 s on 16 vCPUs (AMD EPYC)."]}